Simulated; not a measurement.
{"series": "dissociative adsorption, as the face changes (reaction: P(SiH₃)₃(g) → P(SiH₃)₂* + SiH₃*; crystal: Ge; cover of the other sites: H)", "what_changes": "the face", "about": "These values are gathered from the members' own records, and the series may have further members that aren't given here. A pair of members is compared in the methods that have both. The methods disagree on it if two put it in opposite orders, each by more than any stated margin, and it's otherwise too close to tell if one is within that margin. Signs are counted likewise. A percentage is null where the mean size is within the margin. Agreement between methods doesn't show that they're right.", "quantities": [{"quantity": "the barrier from the lowest earlier minimum on the surface to the saddle, in eV", "methods_and_checks": ["Plane-wave PAW DFT on slabs in the DFT code, with no zero-point terms. A learned potential proposed the structures, r²SCAN+rVV10 converged them, and any other method is a single point on those. This sort of step missed our check against measurements. Against 3 measured activation energies of hydrides' and HCl's sticking on Si(001) and Ge(001), with zero-point terms added and the lowest of our mechanisms for each, r²SCAN+rVV10 was off by 0.33 eV on average (98% of their mean size), and too low in each. On the same structures the error was 0.26 eV (77%) in HSE06-D3(BJ), 0.21 eV (62%) in rev-vdW-DF2, 0.19 eV (57%) in RPBE. An apparent activation energy of sticking is only a rough measure of the saddle's energy from the gas. RPBE has no dispersion term, so can put a state that dispersion binds, as it does a large adsorbed molecule, far too high. The methods' agreement is therefore also counted without it. A value “on a cluster” is a hybrid's on the slab, corrected to the named method on a cluster that is cut from it, and so isn't independent of that hybrid's."], "members": [{"member": "(001)-2×1, at the two atoms of one dimer (bare Ge and bare Ge)", "r²SCAN+rVV10": 0.53, "HSE06-D3(BJ)": 0.61, "rev-vdW-DF2": 0.63, "RPBE": 0.43, "ωB97M-V on a cluster": 0.79}, {"member": "(110), at two bonded surface atoms (bare Ge and bare Ge)", "r²SCAN+rVV10": 0.33, "HSE06-D3(BJ)": 0.36, "rev-vdW-DF2": 0.43, "RPBE": 0.4, "ωB97M-V on a cluster": 0.51}], "agreement": {"margin": 0.03, "all methods but RPBE and ωB97M-V on a cluster": {"on_each_member's_sign": {"agree": 2, "disagree": 0}, "on_each_pair's_order": {"agree": 1, "disagree": 0}}, "all methods": {"on_each_member's_sign": {"agree": 2, "disagree": 0}, "on_each_pair's_order": {"agree": 0, "disagree": 0, "too_close_to_tell": 1}}, "HSE06-D3(BJ) against r²SCAN+rVV10": {"on_each_member's_sign": {"agree": 2, "disagree": 0}, "on_each_pair's_order": {"agree": 1, "disagree": 0}, "mean_difference": 0.055, "mean_absolute_difference_as_percent_of_the_mean_size": 12.8, "mean_absolute_difference_in_changes_between_members_as_percent_of_their_mean_size": 25.0}, "rev-vdW-DF2 against r²SCAN+rVV10": {"on_each_member's_sign": {"agree": 2, "disagree": 0}, "on_each_pair's_order": {"agree": 1, "disagree": 0}, "mean_difference": 0.1, "mean_absolute_difference_as_percent_of_the_mean_size": 23.3, "mean_absolute_difference_in_changes_between_members_as_percent_of_their_mean_size": 0.0}, "RPBE against r²SCAN+rVV10": {"on_each_member's_sign": {"agree": 2, "disagree": 0}, "on_each_pair's_order": {"agree": 0, "disagree": 0, "too_close_to_tell": 1}, "mean_difference": -0.015, "mean_absolute_difference_as_percent_of_the_mean_size": 19.8, "mean_absolute_difference_in_changes_between_members_as_percent_of_their_mean_size": 85.0}, "ωB97M-V on a cluster against r²SCAN+rVV10": {"on_each_member's_sign": {"agree": 2, "disagree": 0}, "on_each_pair's_order": {"agree": 1, "disagree": 0}, "mean_difference": 0.22, "mean_absolute_difference_as_percent_of_the_mean_size": 51.2, "mean_absolute_difference_in_changes_between_members_as_percent_of_their_mean_size": 40.0}}}, {"quantity": "the largest rise on the whole way from the reactants to the products, any desorption included, in eV", "methods_and_checks": ["Plane-wave PAW DFT on slabs in the DFT code, with no zero-point terms. A learned potential proposed the structures, r²SCAN+rVV10 converged them, and any other method is a single point on those. This sort of step missed our check against measurements. Against 3 measured activation energies of hydrides' and HCl's sticking on Si(001) and Ge(001), with zero-point terms added and the lowest of our mechanisms for each, r²SCAN+rVV10 was off by 0.33 eV on average (98% of their mean size), and too low in each. On the same structures the error was 0.26 eV (77%) in HSE06-D3(BJ), 0.21 eV (62%) in rev-vdW-DF2, 0.19 eV (57%) in RPBE. An apparent activation energy of sticking is only a rough measure of the saddle's energy from the gas. RPBE has no dispersion term, so can put a state that dispersion binds, as it does a large adsorbed molecule, far too high. The methods' agreement is therefore also counted without it. A value “on a cluster” is a hybrid's on the slab, corrected to the named method on a cluster that is cut from it, and so isn't independent of that hybrid's."], "members": [{"member": "(001)-2×1, at the two atoms of one dimer (bare Ge and bare Ge)", "r²SCAN+rVV10": 0.53, "HSE06-D3(BJ)": 0.61, "rev-vdW-DF2": 0.63, "RPBE": 0.43, "ωB97M-V on a cluster": 0.79}, {"member": "(110), at two bonded surface atoms (bare Ge and bare Ge)", "r²SCAN+rVV10": 0.33, "HSE06-D3(BJ)": 0.36, "rev-vdW-DF2": 0.43, "RPBE": 0.61, "ωB97M-V on a cluster": 0.51}], "agreement": {"margin": 0.03, "all methods but RPBE and ωB97M-V on a cluster": {"on_each_member's_sign": {"agree": 2, "disagree": 0}, "on_each_pair's_order": {"agree": 1, "disagree": 0}}, "all methods": {"on_each_member's_sign": {"agree": 2, "disagree": 0}, "on_each_pair's_order": {"agree": 0, "disagree": 1}}, "HSE06-D3(BJ) against r²SCAN+rVV10": {"on_each_member's_sign": {"agree": 2, "disagree": 0}, "on_each_pair's_order": {"agree": 1, "disagree": 0}, "mean_difference": 0.055, "mean_absolute_difference_as_percent_of_the_mean_size": 12.8, "mean_absolute_difference_in_changes_between_members_as_percent_of_their_mean_size": 25.0}, "rev-vdW-DF2 against r²SCAN+rVV10": {"on_each_member's_sign": {"agree": 2, "disagree": 0}, "on_each_pair's_order": {"agree": 1, "disagree": 0}, "mean_difference": 0.1, "mean_absolute_difference_as_percent_of_the_mean_size": 23.3, "mean_absolute_difference_in_changes_between_members_as_percent_of_their_mean_size": 0.0}, "RPBE against r²SCAN+rVV10": {"on_each_member's_sign": {"agree": 2, "disagree": 0}, "on_each_pair's_order": {"agree": 0, "disagree": 1}, "mean_difference": 0.09, "mean_absolute_difference_as_percent_of_the_mean_size": 44.2, "mean_absolute_difference_in_changes_between_members_as_percent_of_their_mean_size": 190.0}, "ωB97M-V on a cluster against r²SCAN+rVV10": {"on_each_member's_sign": {"agree": 2, "disagree": 0}, "on_each_pair's_order": {"agree": 1, "disagree": 0}, "mean_difference": 0.22, "mean_absolute_difference_as_percent_of_the_mean_size": 51.2, "mean_absolute_difference_in_changes_between_members_as_percent_of_their_mean_size": 40.0}}}, {"quantity": "the saddle's energy from the gas, in eV", "methods_and_checks": ["Plane-wave PAW DFT on slabs in the DFT code, with no zero-point terms. A learned potential proposed the structures, r²SCAN+rVV10 converged them, and any other method is a single point on those. This sort of step missed our check against measurements. Against 3 measured activation energies of hydrides' and HCl's sticking on Si(001) and Ge(001), with zero-point terms added and the lowest of our mechanisms for each, r²SCAN+rVV10 was off by 0.33 eV on average (98% of their mean size), and too low in each. On the same structures the error was 0.26 eV (77%) in HSE06-D3(BJ), 0.21 eV (62%) in rev-vdW-DF2, 0.19 eV (57%) in RPBE. An apparent activation energy of sticking is only a rough measure of the saddle's energy from the gas. RPBE has no dispersion term, so can put a state that dispersion binds, as it does a large adsorbed molecule, far too high. The methods' agreement is therefore also counted without it. A value “on a cluster” is a hybrid's on the slab, corrected to the named method on a cluster that is cut from it, and so isn't independent of that hybrid's."], "members": [{"member": "(001)-2×1, at the two atoms of one dimer (bare Ge and bare Ge)", "r²SCAN+rVV10": -0.82, "HSE06-D3(BJ)": -1.1, "rev-vdW-DF2": -0.61, "RPBE": 0.33, "ωB97M-V on a cluster": -0.79}, {"member": "(110), at two bonded surface atoms (bare Ge and bare Ge)", "r²SCAN+rVV10": -0.62, "HSE06-D3(BJ)": -0.93, "rev-vdW-DF2": -0.4, "RPBE": 0.61, "ωB97M-V on a cluster": -0.62}], "agreement": {"margin": 0.03, "all methods but RPBE and ωB97M-V on a cluster": {"on_each_member's_sign": {"agree": 2, "disagree": 0}, "on_each_pair's_order": {"agree": 1, "disagree": 0}}, "all methods": {"on_each_member's_sign": {"agree": 0, "disagree": 2}, "on_each_pair's_order": {"agree": 1, "disagree": 0}}, "HSE06-D3(BJ) against r²SCAN+rVV10": {"on_each_member's_sign": {"agree": 2, "disagree": 0}, "on_each_pair's_order": {"agree": 1, "disagree": 0}, "mean_difference": -0.295, "mean_absolute_difference_as_percent_of_the_mean_size": 41.0, "mean_absolute_difference_in_changes_between_members_as_percent_of_their_mean_size": 15.0}, "rev-vdW-DF2 against r²SCAN+rVV10": {"on_each_member's_sign": {"agree": 2, "disagree": 0}, "on_each_pair's_order": {"agree": 1, "disagree": 0}, "mean_difference": 0.215, "mean_absolute_difference_as_percent_of_the_mean_size": 29.9, "mean_absolute_difference_in_changes_between_members_as_percent_of_their_mean_size": 5.0}, "RPBE against r²SCAN+rVV10": {"on_each_member's_sign": {"agree": 0, "disagree": 2}, "on_each_pair's_order": {"agree": 1, "disagree": 0}, "mean_difference": 1.19, "mean_absolute_difference_as_percent_of_the_mean_size": 165.3, "mean_absolute_difference_in_changes_between_members_as_percent_of_their_mean_size": 40.0}, "ωB97M-V on a cluster against r²SCAN+rVV10": {"on_each_member's_sign": {"agree": 2, "disagree": 0}, "on_each_pair's_order": {"agree": 1, "disagree": 0}, "mean_difference": 0.015, "mean_absolute_difference_as_percent_of_the_mean_size": 2.1, "mean_absolute_difference_in_changes_between_members_as_percent_of_their_mean_size": 15.0}}}, {"quantity": "the adsorption energy, in eV", "methods_and_checks": ["Plane-wave PAW DFT on slabs in the DFT code, with no zero-point terms. A learned potential proposed the structures, r²SCAN+rVV10 converged them, and any other method is a single point on those. This sort of step missed our check against measurements. Against 3 measured activation energies of hydrides' and HCl's sticking on Si(001) and Ge(001), with zero-point terms added and the lowest of our mechanisms for each, r²SCAN+rVV10 was off by 0.33 eV on average (98% of their mean size), and too low in each. On the same structures the error was 0.26 eV (77%) in HSE06-D3(BJ), 0.21 eV (62%) in rev-vdW-DF2, 0.19 eV (57%) in RPBE. An apparent activation energy of sticking is only a rough measure of the saddle's energy from the gas. RPBE has no dispersion term, so can put a state that dispersion binds, as it does a large adsorbed molecule, far too high. The methods' agreement is therefore also counted without it. A value “on a cluster” is a hybrid's on the slab, corrected to the named method on a cluster that is cut from it, and so isn't independent of that hybrid's."], "members": [{"member": "(001)-2×1, at the two atoms of one dimer (bare Ge and bare Ge)", "r²SCAN+rVV10": -1.35, "HSE06-D3(BJ)": -1.71, "rev-vdW-DF2": -1.24, "RPBE": -0.11, "ωB97M-V on a cluster": -1.57}, {"member": "(110), at two bonded surface atoms (bare Ge and bare Ge)", "r²SCAN+rVV10": -0.95, "HSE06-D3(BJ)": -1.28, "rev-vdW-DF2": -0.83, "RPBE": 0.21, "ωB97M-V on a cluster": -1.13}], "agreement": {"margin": 0.03, "all methods but RPBE and ωB97M-V on a cluster": {"on_each_member's_sign": {"agree": 2, "disagree": 0}, "on_each_pair's_order": {"agree": 1, "disagree": 0}}, "all methods": {"on_each_member's_sign": {"agree": 1, "disagree": 1}, "on_each_pair's_order": {"agree": 1, "disagree": 0}}, "HSE06-D3(BJ) against r²SCAN+rVV10": {"on_each_member's_sign": {"agree": 2, "disagree": 0}, "on_each_pair's_order": {"agree": 1, "disagree": 0}, "mean_difference": -0.345, "mean_absolute_difference_as_percent_of_the_mean_size": 30.0, "mean_absolute_difference_in_changes_between_members_as_percent_of_their_mean_size": 7.5}, "rev-vdW-DF2 against r²SCAN+rVV10": {"on_each_member's_sign": {"agree": 2, "disagree": 0}, "on_each_pair's_order": {"agree": 1, "disagree": 0}, "mean_difference": 0.115, "mean_absolute_difference_as_percent_of_the_mean_size": 10.0, "mean_absolute_difference_in_changes_between_members_as_percent_of_their_mean_size": 2.5}, "RPBE against r²SCAN+rVV10": {"on_each_member's_sign": {"agree": 1, "disagree": 1}, "on_each_pair's_order": {"agree": 1, "disagree": 0}, "mean_difference": 1.2, "mean_absolute_difference_as_percent_of_the_mean_size": 104.3, "mean_absolute_difference_in_changes_between_members_as_percent_of_their_mean_size": 20.0}, "ωB97M-V on a cluster against r²SCAN+rVV10": {"on_each_member's_sign": {"agree": 2, "disagree": 0}, "on_each_pair's_order": {"agree": 1, "disagree": 0}, "mean_difference": -0.2, "mean_absolute_difference_as_percent_of_the_mean_size": 17.4, "mean_absolute_difference_in_changes_between_members_as_percent_of_their_mean_size": 10.0}}}, {"quantity": "the reaction energy, in eV", "methods_and_checks": ["Plane-wave PAW DFT on slabs in the DFT code, with no zero-point terms. A learned potential proposed the structures, r²SCAN+rVV10 converged them, and any other method is a single point on those. This sort of step missed our check against measurements. Against 3 measured activation energies of hydrides' and HCl's sticking on Si(001) and Ge(001), with zero-point terms added and the lowest of our mechanisms for each, r²SCAN+rVV10 was off by 0.33 eV on average (98% of their mean size), and too low in each. On the same structures the error was 0.26 eV (77%) in HSE06-D3(BJ), 0.21 eV (62%) in rev-vdW-DF2, 0.19 eV (57%) in RPBE. An apparent activation energy of sticking is only a rough measure of the saddle's energy from the gas. RPBE has no dispersion term, so can put a state that dispersion binds, as it does a large adsorbed molecule, far too high. The methods' agreement is therefore also counted without it. A value “on a cluster” is a hybrid's on the slab, corrected to the named method on a cluster that is cut from it, and so isn't independent of that hybrid's."], "members": [{"member": "(001)-2×1, at the two atoms of one dimer (bare Ge and bare Ge)", "r²SCAN+rVV10": -2.08, "HSE06-D3(BJ)": -2.42, "rev-vdW-DF2": -1.74, "RPBE": -0.72, "ωB97M-V on a cluster": -2.31}, {"member": "(110), at two bonded surface atoms (bare Ge and bare Ge)", "r²SCAN+rVV10": -1.82, "HSE06-D3(BJ)": -2.22, "rev-vdW-DF2": -1.46, "RPBE": -0.28}], "agreement": {"margin": 0.03, "all methods but RPBE and ωB97M-V on a cluster": {"on_each_member's_sign": {"agree": 2, "disagree": 0}, "on_each_pair's_order": {"agree": 1, "disagree": 0}}, "all methods": {"on_each_member's_sign": {"agree": 2, "disagree": 0}, "on_each_pair's_order": {"agree": 1, "disagree": 0}}, "HSE06-D3(BJ) against r²SCAN+rVV10": {"on_each_member's_sign": {"agree": 2, "disagree": 0}, "on_each_pair's_order": {"agree": 1, "disagree": 0}, "mean_difference": -0.37, "mean_absolute_difference_as_percent_of_the_mean_size": 19.0, "mean_absolute_difference_in_changes_between_members_as_percent_of_their_mean_size": 23.1}, "rev-vdW-DF2 against r²SCAN+rVV10": {"on_each_member's_sign": {"agree": 2, "disagree": 0}, "on_each_pair's_order": {"agree": 1, "disagree": 0}, "mean_difference": 0.35, "mean_absolute_difference_as_percent_of_the_mean_size": 17.9, "mean_absolute_difference_in_changes_between_members_as_percent_of_their_mean_size": 7.7}, "RPBE against r²SCAN+rVV10": {"on_each_member's_sign": {"agree": 2, "disagree": 0}, "on_each_pair's_order": {"agree": 1, "disagree": 0}, "mean_difference": 1.45, "mean_absolute_difference_as_percent_of_the_mean_size": 74.4, "mean_absolute_difference_in_changes_between_members_as_percent_of_their_mean_size": 69.2}}}]}